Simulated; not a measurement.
{"material": "Ti₅Sn₃ on AlGaSb₂(110)", "family": "metallic compounds on III–V and II–VI semiconductors", "design": {"semiconductor": "AlGaSb2", "face": "(110)", "contact": "Ti5Sn3"}, "name": "Ti₅Sn₃ on AlGaSb₂(110)", "semiconductor": "AlGaSb2", "semiconductor_face": "(110)", "contact": "Ti5Sn3", "contact_structure": "relaxed from COD 1541129", "contact_space_group": "P6_3/mcm", "spin": "none, so any magnetic order is left out", "terminating_element": null, "segregated_element": null, "method": "Periodic cells of alternating semiconductor and contact, each with two interfaces and its own orientation of the contact, which takes the strain. The learned potential PET-MAD chose each cell's endings and arrangement. Our DFT code then relaxed all but the semiconductor's middle in r²SCAN (PAW, 480 eV). A barrier joins r²SCAN's Fermi level to the bulk's HSE06 band edges through the electrostatic potential in that middle, with spin–orbit coupling in the valence edge. It and the interface energy are means of the cell's two interfaces. The interface energy is against the bulk semiconductor and the strained contact, whose strain energy is the learned potential's, at the chemical potentials given, which are in the middle of any range that is left free, and against the pure element for any added atoms. That with no reservoir has each cell at the potentials that favour it least, of those that the two crystals allow with the difference between the two mixed elements held as given. A relaxation has settled once its forces are under 0.12 eV/Å and the next step promises under 0.03 eV, or once they are under 0.35 eV/Å and two steps have gained under 0.03 eV.", "check_against_measurements": {"summary": "This method failed its comparison with measurements on such contacts. Against 47 published barriers of cleanly laid contacts on III–V crystals, nearly all pure metals and two on an antimony-covered face, it was 0.30 eV off (root mean square), and 0.19 eV too low on average. The difference between two contacts on one crystal was 0.22 eV off, which is worse than the 0.17 eV of predicting none, though the difference between two semiconductors under one metal did beat that. These compounds, the ordered alloys and interface energies are unchecked. So these values are this method's, and aren't known to be a real contact's.", "properties": {}}, "notes": ["with one cell, the barrier is that of the arrangement found, and another search could give a different one", "every interface is clean and at 0 K; the search lets the outer 3 to 4 Å of each crystal mix, which for a reactive metal can take up most or all of the contact, as that may be only 11 Å thick", "the search is short and can miss the lowest arrangement, and the barriers have no image lowering or band bending", "the k-mesh is shifted to leave out the zone's centre, so states at a band's very edge aren't sampled; a negative barrier means that the Fermi level lies in the band, and its size is rough", "VASP supplied the band edges' small steps from the k-mesh to the true extrema, and the spin–orbit shift", "the two mixed elements' chemical potentials differ as the energies of formation of AlSb and GaSb do, or as nearly as the contact allows", "AlGaSb₂ is an ordered crystal, which stands for the alloy with equal parts", "a parent compound's calculated gap is 0.2 to 0.4 eV too narrow, so this crystal's is probably narrower than the real alloy's"], "electron_barrier_eV": 0.3, "hole_barrier_eV": 0.55, "hse06_band_gap_eV": 0.85, "interface_energy_J_per_m2": 0.52, "interface_energy_with_no_reservoir_J_per_m2": 0.69, "values_are": "means over the cells", "cells_without_a_result": 0, "barrier_standard_error_eV": 0.14, "barrier_standard_error_is": "from the 0.14 eV by which such a contact's cells usually scatter", "chemical_potentials_against_the_elements_eV": {"Al": -0.3, "Ga": -0.23, "Sb": -0.23, "Ti": -0.36, "Sn": -0.59}, "cells": [{"contact_face": "(10-10)", "contact_strains_percent": [-1.7, -6.2], "area_angstrom2": 80.4, "formula": "Al18Ga22Sb40Sn32Ti58", "electron_barrier_eV": 0.3, "hole_barrier_eV": 0.55, "interface_energy_J_per_m2": 0.52, "rough_electron_barriers_at_the_semiconductors_upper_and_lower_faces_from_the_field_in_its_middle_eV": [0.23, 0.37], "k_mesh": [4, 4, 1], "largest_force_eV_per_angstrom": 0.118, "relaxation_settled": true, "thickest_mixed_layer_angstrom": 0.3, "contact_atoms": 90, "contact_atoms_over_3.6_angstrom_from_the_semiconductors": 68, "structure_from_the_learned_potential": {"lattice_angstrom": [[4.358, 6.152, 0.0], [-8.716, 6.152, 0.0], [2.379, 2.548, 48.684]], "species": ["Ti", "Ti", "Ti", "Ti", "Sn", "Sn", "Sn", "Sn", "Sn", "Sn", "Sn", "Sn", "Ti", "Ti", "Ti", "Ti", "Ti", "Ti", "Ti", "Ti", "Ga", "Sb", "Ti", "Ga", "Ga", "Sb", "Sb", "Sb", "Sb", "Sb", "Al", "Sb", "Al", "Al", "Ga", "Sb", "Sb", "Ga", "Ga", "Sb", "Sb", "Al", "Sb", "Al", "Sb", "Al", "Ga", "Sb", "Ga", "Sb", "Ga", "Sb", "Sb", "Al", "Sb", "Al", "Sb", "Al", "Ga", "Sb", "Ga", "Sb", "Ga", "Sb", "Sb", "Al", "Sb", "Al", "Sb", "Al", "Ga", "Sb", "Ga", "Sb", "Ga", "Sb", "Al", "Sb", "Al", "Al", "Sb", "Sb", "Ga", "Sb", "Ga", "Ga", "Sb", "Sb", "Al", "Sb", "Sb", "Al", "Al", "Sb", "Sb", "Ga", "Sb", "Sb", "Ga", "Ga", "Ti", "Ga", "Ti", "Ti", "Ti", "Ti", "Ti", "Ti", "Ti", "Ti", "Sn", "Sn", "Sn", "Sn", "Sn", "Sn", "Sn", "Sn", "Ti", "Ti", "Ti", "Ti", "Ti", "Ti", "Ti", "Ti", "Sn", "Sn", "Sn", "Sn", "Ti", "Ti", "Ti", "Ti", "Ti", "Ti", "Ti", "Ti", "Ti", "Ti", "Ti", "Ti", "Sn", "Sn", "Sn", "Sn", "Sn", "Sn", "Sn", "Sn", "Ti", "Ti", "Ti", "Ti", "Ti", "Ti", "Ti", "Ti", "Sn", "Sn", "Sn", "Sn", "Ti", "Ti", "Ti", "Ti", "Ti", "Ti", "Ti", "Ti"], "cartesian_positions_angstrom": [[-0.205, 0.51, -17.423], [-6.724, 5.138, -17.381], [-2.43, 2.027, -17.366], [-4.59, 3.571, -17.341], [-2.131, 4.77, -16.823], [-2.705, 8.554, -16.781], [1.679, 5.46, -16.774], [-6.434, 7.868, -16.715], [-4.386, 10.776, -15.601], [-0.459, 2.425, -15.477], [-4.848, 5.567, -15.333], [0.036, 7.765, -15.288], [-0.206, 5.055, -14.662], [-2.39, 6.679, -14.638], [-4.546, 8.254, -14.357], [1.986, 3.608, -14.336], [-2.891, 3.721, -14.294], [-7.272, 6.665, -14.279], [-2.002, 9.714, -14.25], [2.52, 6.498, -14.192], [-0.119, 2.621, -12.869], [-4.365, 10.913, -12.727], [-4.466, 5.746, -12.574], [-1.791, 5.237, -12.495], [0.785, 5.488, -12.311], [-2.631, 7.897, -12.124], [-2.587, 2.03, -12.033], [-6.262, 7.849, -12.013], [-4.42, 4.727, -9.904], [0.06, 4.662, -9.815], [-2.175, 9.239, -9.772], [-4.355, 10.76, -9.77], [-6.5, 9.219, -9.722], [-2.239, 3.227, -9.696], [-4.375, 6.122, -7.65], [-2.189, 7.662, -7.636], [-2.16, 1.565, -7.624], [0.023, 6.199, -7.611], [-0.001, 0.029, -7.614], [-6.533, 7.664, -7.591], [-4.358, 4.62, -5.448], [-2.179, 9.228, -5.448], [-4.358, 10.772, -5.448], [2.179, 3.076, -5.448], [0.0, 4.62, -5.448], [-2.179, 3.076, -5.448], [-4.358, 6.152, -3.269], [-2.179, 7.684, -3.269], [4.358, 6.152, -3.269], [-6.537, 7.684, -3.269], [0.0, 6.152, -3.269], [2.179, 7.684, -3.269], [-4.358, 4.62, -1.09], [-2.179, 9.228, -1.09], [-4.358, 10.772, -1.09], [2.179, 3.076, -1.09], [0.0, 4.62, -1.09], [-2.179, 3.076, -1.09], [-4.358, 6.152, 1.09], [-2.179, 7.684, 1.09], [4.358, 6.152, 1.09], [-6.537, 7.684, 1.09], [0.0, 6.152, 1.09], [2.179, 7.684, 1.09], [-4.358, 4.62, 3.269], [-2.179, 9.228, 3.269], [-4.358, 10.772, 3.269], [2.179, 3.076, 3.269], [0.0, 4.62, 3.269], [-2.179, 3.076, 3.269], [-4.358, 6.152, 5.448], [-2.179, 7.684, 5.448], [4.358, 6.152, 5.448], [-6.537, 7.684, 5.448], [0.0, 6.152, 5.448], [2.179, 7.684, 5.448], [-2.201, 3.093, 7.583], [-4.337, 10.742, 7.607], [-6.536, 9.232, 7.625], [-2.167, 9.196, 7.637], [-4.376, 4.619, 7.646], [-0.013, 4.605, 7.647], [-8.671, 6.238, 9.682], [2.169, 7.647, 9.71], [-0.042, 6.188, 9.803], [-4.383, 6.103, 9.865], [-6.485, 7.734, 9.842], [-2.24, 7.677, 9.849], [-2.246, 3.018, 11.845], [-4.296, 10.911, 11.924], [-0.04, 4.587, 12.0], [-6.472, 9.297, 12.036], [-2.18, 9.223, 12.024], [-4.366, 4.604, 12.067], [-2.292, 1.631, 14.086], [0.022, 0.287, 14.164], [-6.177, 7.643, 14.182], [-2.518, 7.724, 14.233], [-1.232, 4.4, 14.495], [1.434, 4.518, 14.505], [-4.459, 9.921, 14.628], [-4.424, 4.978, 14.84], [2.675, 5.986, 16.258], [-6.998, 6.087, 16.292], [-1.677, 9.26, 16.336], [-2.72, 3.257, 16.343], [-4.399, 7.647, 16.438], [-2.193, 6.106, 16.463], [-6.541, 9.2, 16.628], [0.0, 4.596, 16.815], [0.214, 7.274, 17.265], [-0.257, 1.913, 17.27], [-4.127, 10.28, 17.393], [-4.576, 5.112, 17.552], [-2.488, 7.997, 18.743], [-6.251, 7.312, 18.791], [1.924, 4.946, 18.839], [-1.922, 4.264, 18.862], [2.164, 7.673, 19.301], [-0.019, 9.182, 19.354], [-4.354, 12.297, 19.343], [-2.204, 10.727, 19.374], [-0.486, 6.199, 19.982], [-4.863, 9.236, 20.027], [0.49, 3.002, 19.96], [-3.838, 6.142, 20.152], [-0.689, 1.346, 21.718], [-5.06, 4.388, 21.747], [0.683, 7.853, 21.73], [-3.7, 10.94, 21.741], [-2.004, 4.101, 21.704], [-6.367, 7.173, 21.671], [1.986, 5.097, 21.698], [-2.365, 8.178, 21.65], [0.481, 2.996, 23.52], [-3.879, 6.066, 23.506], [-0.501, 6.196, 23.511], [-4.87, 9.282, 23.526], [-0.008, 9.204, 24.112], [-4.373, 12.29, 24.108], [2.175, 7.675, 24.108], [-2.198, 10.744, 24.122], [-1.931, 4.207, 24.545], [-6.287, 7.277, 24.536], [1.901, 4.994, 24.548], [-2.452, 8.061, 24.524], [-0.274, 1.913, 26.143], [-4.633, 4.992, 26.137], [0.254, 7.275, 26.131], [-4.11, 10.361, 26.151], [-0.02, 4.595, 26.564], [-4.361, 7.675, 26.548], [-2.188, 6.137, 26.564], [-6.549, 9.214, 26.556], [-2.69, 3.123, 27.15], [-7.038, 6.2, 27.159], [2.659, 6.077, 27.17], [-1.691, 9.142, 27.152], [1.47, 4.416, 28.931], [-2.858, 7.48, 28.936], [-1.529, 4.777, 28.943], [-5.851, 7.864, 28.915], [0.171, 7.172, 28.992], [-4.192, 10.236, 29.044], [-0.204, 2.018, 29.02], [-4.559, 5.086, 29.013], [2.673, 6.092, 30.647], [-1.704, 9.162, 30.681], [-2.694, 3.109, 30.698], [-7.11, 6.124, 30.498]]}, "structure_relaxed_in_r2scan": {"lattice_angstrom": [[4.358, 6.152, 0.0], [-8.716, 6.152, 0.0], [2.376, 2.539, 48.628]], "species": ["Ti", "Ti", "Ti", "Ti", "Sn", "Sn", "Sn", "Sn", "Sn", "Sn", "Sn", "Sn", "Ti", "Ti", "Ti", "Ti", "Ti", "Ti", "Ti", "Ti", "Ga", "Sb", "Ti", "Ga", "Ga", "Sb", "Sb", "Sb", "Sb", "Sb", "Al", "Sb", "Al", "Al", "Ga", "Sb", "Sb", "Ga", "Ga", "Sb", "Sb", "Al", "Sb", "Al", "Sb", "Al", "Ga", "Sb", "Ga", "Sb", "Ga", "Sb", "Sb", "Al", "Sb", "Al", "Sb", "Al", "Ga", "Sb", "Ga", "Sb", "Ga", "Sb", "Sb", "Al", "Sb", "Al", "Sb", "Al", "Ga", "Sb", "Ga", "Sb", "Ga", "Sb", "Al", "Sb", "Al", "Al", "Sb", "Sb", "Ga", "Sb", "Ga", "Ga", "Sb", "Sb", "Al", "Sb", "Sb", "Al", "Al", "Sb", "Sb", "Ga", "Sb", "Sb", "Ga", "Ga", "Ti", "Ga", "Ti", "Ti", "Ti", "Ti", "Ti", "Ti", "Ti", "Ti", "Sn", "Sn", "Sn", "Sn", "Sn", "Sn", "Sn", "Sn", "Ti", "Ti", "Ti", "Ti", "Ti", "Ti", "Ti", "Ti", "Sn", "Sn", "Sn", "Sn", "Ti", "Ti", "Ti", "Ti", "Ti", "Ti", "Ti", "Ti", "Ti", "Ti", "Ti", "Ti", "Sn", "Sn", "Sn", "Sn", "Sn", "Sn", "Sn", "Sn", "Ti", "Ti", "Ti", "Ti", "Ti", "Ti", "Ti", "Ti", "Sn", "Sn", "Sn", "Sn", "Ti", "Ti", "Ti", "Ti", "Ti", "Ti", "Ti", "Ti"], "cartesian_positions_angstrom": [[-0.203, 0.516, -17.375], [-6.719, 5.149, -17.345], [-2.438, 2.028, -17.314], [-4.583, 3.587, -17.287], [-2.12, 4.756, -16.803], [-2.7, 8.583, -16.796], [1.694, 5.471, -16.774], [-6.447, 7.863, -16.722], [-4.394, 10.758, -15.588], [-0.445, 2.44, -15.451], [-4.875, 5.571, -15.267], [0.038, 7.781, -15.208], [-0.188, 5.056, -14.657], [-2.423, 6.718, -14.673], [-4.568, 8.264, -14.305], [1.988, 3.601, -14.3], [-2.892, 3.734, -14.242], [-7.321, 6.646, -14.294], [-2.024, 9.697, -14.213], [2.539, 6.498, -14.215], [-0.182, 2.676, -12.84], [-4.378, 10.945, -12.714], [-4.434, 5.763, -12.521], [-1.749, 5.279, -12.52], [0.834, 5.455, -12.323], [-2.62, 7.899, -12.116], [-2.645, 1.985, -12.026], [-6.314, 7.84, -12.034], [-4.422, 4.704, -9.88], [0.065, 4.662, -9.82], [-2.193, 9.235, -9.758], [-4.371, 10.753, -9.76], [-6.514, 9.196, -9.725], [-2.219, 3.208, -9.716], [-4.373, 6.112, -7.644], [-2.192, 7.648, -7.622], [-2.164, 1.561, -7.618], [0.023, 6.185, -7.618], [-0.005, 0.035, -7.605], [-6.526, 7.651, -7.583], [-4.358, 4.62, -5.448], [-2.179, 9.228, -5.448], [-4.358, 10.772, -5.448], [2.179, 3.076, -5.448], [0.0, 4.62, -5.448], [-2.179, 3.076, -5.448], [-4.358, 6.152, -3.269], [-2.179, 7.684, -3.269], [4.358, 6.152, -3.269], [-6.537, 7.684, -3.269], [0.0, 6.152, -3.269], [2.179, 7.684, -3.269], [-4.358, 4.62, -1.09], [-2.179, 9.228, -1.09], [-4.358, 10.772, -1.09], [2.179, 3.076, -1.09], [0.0, 4.62, -1.09], [-2.179, 3.076, -1.09], [-4.358, 6.152, 1.09], [-2.179, 7.684, 1.09], [4.358, 6.152, 1.09], [-6.537, 7.684, 1.09], [0.0, 6.152, 1.09], [2.179, 7.684, 1.09], [-4.358, 4.62, 3.269], [-2.179, 9.228, 3.269], [-4.358, 10.772, 3.269], [2.179, 3.076, 3.269], [0.0, 4.62, 3.269], [-2.179, 3.076, 3.269], [-4.358, 6.152, 5.448], [-2.179, 7.684, 5.448], [4.358, 6.152, 5.448], [-6.537, 7.684, 5.448], [0.0, 6.152, 5.448], [2.179, 7.684, 5.448], [-2.188, 3.09, 7.594], [-4.334, 10.76, 7.613], [-6.533, 9.238, 7.627], [-2.166, 9.196, 7.646], [-4.366, 4.62, 7.633], [-0.006, 4.626, 7.652], [-8.671, 6.24, 9.701], [2.171, 7.653, 9.724], [-0.025, 6.172, 9.836], [-4.363, 6.084, 9.855], [-6.466, 7.711, 9.815], [-2.223, 7.667, 9.847], [-2.226, 3.019, 11.87], [-4.302, 10.924, 11.943], [-0.001, 4.557, 12.021], [-6.446, 9.276, 11.997], [-2.188, 9.221, 12.027], [-4.368, 4.601, 12.068], [-2.297, 1.628, 14.111], [0.028, 0.311, 14.188], [-6.192, 7.721, 14.197], [-2.519, 7.752, 14.246], [-1.214, 4.417, 14.583], [1.377, 4.627, 14.568], [-4.42, 9.96, 14.654], [-4.444, 4.944, 14.816], [2.679, 5.989, 16.29], [-6.971, 6.08, 16.262], [-1.684, 9.285, 16.356], [-2.758, 3.27, 16.36], [-4.415, 7.66, 16.423], [-2.191, 6.101, 16.441], [-6.53, 9.233, 16.62], [0.001, 4.621, 16.915], [0.203, 7.288, 17.236], [-0.25, 1.92, 17.227], [-4.113, 10.288, 17.394], [-4.573, 5.14, 17.562], [-2.481, 7.996, 18.759], [-6.265, 7.309, 18.791], [1.947, 4.958, 18.877], [-1.959, 4.263, 18.888], [2.16, 7.683, 19.287], [-0.032, 9.185, 19.347], [-4.352, 12.308, 19.337], [-2.202, 10.724, 19.369], [-0.481, 6.177, 19.956], [-4.867, 9.222, 20.015], [0.48, 3.011, 19.921], [-3.845, 6.179, 20.182], [-0.679, 1.371, 21.696], [-5.053, 4.404, 21.73], [0.662, 7.832, 21.708], [-3.72, 10.926, 21.722], [-2.018, 4.089, 21.708], [-6.378, 7.163, 21.658], [1.983, 5.101, 21.7], [-2.364, 8.199, 21.651], [0.478, 2.996, 23.512], [-3.871, 6.066, 23.494], [-0.509, 6.188, 23.498], [-4.878, 9.277, 23.51], [-0.012, 9.202, 24.074], [-4.38, 12.292, 24.073], [2.168, 7.67, 24.065], [-2.205, 10.743, 24.082], [-1.932, 4.197, 24.542], [-6.29, 7.271, 24.523], [1.898, 4.995, 24.543], [-2.454, 8.065, 24.518], [-0.281, 1.916, 26.127], [-4.634, 4.991, 26.116], [0.248, 7.272, 26.12], [-4.116, 10.354, 26.135], [-0.023, 4.596, 26.583], [-4.366, 7.673, 26.564], [-2.193, 6.133, 26.577], [-6.555, 9.208, 26.571], [-2.696, 3.118, 27.149], [-7.045, 6.195, 27.142], [2.658, 6.075, 27.163], [-1.693, 9.146, 27.147], [1.474, 4.425, 28.931], [-2.846, 7.493, 28.933], [-1.549, 4.761, 28.946], [-5.869, 7.844, 28.913], [0.172, 7.166, 28.982], [-4.214, 10.206, 29.009], [-0.212, 2.029, 28.988], [-4.557, 5.1, 28.977], [2.678, 6.104, 30.619], [-1.689, 9.154, 30.679], [-2.708, 3.105, 30.706], [-7.131, 6.098, 30.456]]}}], "notes_on_the_results": {"notes": ["the search could add or remove atoms at the chemical potentials given, as if from a reservoir, and the interface energy includes what that gained; had the two crystals been their only source, with pure elements left over or the alloy's proportions shifted, the same cells would give 0.69 J/m², or less if those elements reacted in turn"]}, "run_times": ["structure search with the learned potential PET-MAD (170 atoms): 741 s on 16 vCPUs (AMD EPYC).", "r²SCAN relaxation in our DFT code (170 atoms): 369 s on 16 vCPUs (AMD EPYC).", "r²SCAN single point in our DFT code (170 atoms): 1,738 s on 60 vCPUs (Intel Xeon)."]}